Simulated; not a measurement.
{"formula": "BaTe5", "space_group": "Cmmm", "property": "electric field gradients and quadrupole couplings", "method": {"name": "r²SCAN+rVV10", "program": "dft", "known_error": "In our tests on 74 crystals, 83 quadrupole couplings of various elements lay typically 10% from the measured ones, and within 25% four times in five, though small ones can be far off."}, "notes": ["The gradients are for atoms at rest. Vzz is the tensor's principal value of largest size. A coupling is the size of eQVzz/h, for the isotope's tabulated quadrupole moment Q (Stone, IAEA, INDC(NDS)-0833, 2021). A site's number counts its element's sites in the structure's order.", "Spin–orbit coupling is left out, which can move the gradients at and beside Te. In our tests it moved some heavy elements' by next to nothing, and Bi's in Bi₂Se₃ by over half."], "caution": "Some of these results are doubtful; see the notes after them.", "structure": {"cell": {"a": 5.861, "b": 14.086, "c": 4.849}, "sites": [["Ba", "2a", 0, 0, 0], ["Te", "2c", 0.5, 0, 0.5], ["Te", "4i", 0, 0.3553, 0], ["Te", "4j", 0, 0.2228, 0.5]], "relaxed_in": "r²SCAN+rVV10", "starting_structure": "a calculated one from the Alexandria database"}, "values": {"sites": {"Ba": {"Vzz_1e21_V_per_m2": 6.83, "asymmetry": 0.96, "Vzz_axis": "along c", "isotope": "137Ba", "quadrupole_coupling_size_MHz": 39.0, "highest_NQR_line_MHz": 22.3}, "Te1": {"Vzz_1e21_V_per_m2": -45.6, "asymmetry": 0.44}, "Te2": {"Vzz_1e21_V_per_m2": -69.7, "asymmetry": 0.4}, "Te3": {"Vzz_1e21_V_per_m2": 27.7, "asymmetry": 0.78}}}, "ground_state": {"method": "r²SCAN+rVV10", "program": "dft", "energy_above_hull_meV_per_atom": 112, "magnetic_order": "none"}, "notes_on_the_results": {"notes": ["At Te1, Te2 and Te3, a coarser mesh of k-points may change the gradient by up to a quarter, or by 0.04 × 10²¹ V/m² where it is small.", "Where the asymmetry is near 1, Vzz's sign and axis say little."]}, "run_times": {"this_property": ["r²SCAN+rVV10 single point with electric field gradients, 2 runs (6 atoms): 15 s (1,056 k-points) and 24 s (1,920 k-points) on 16 vCPUs (Intel Xeon)."]}}